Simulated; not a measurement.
{"formula": "HfS2", "space_group": "P-3m1", "property": "spin–orbit splittings at the band edges", "method": {"name": "r²SCAN with spin–orbit coupling", "program": "dft", "known_error": "In our tests on 11 semiconductors with no atom heavier than tellurium, r²SCAN's split-off energies were typically 5% under the measured ones (in Carrier and Wei, arXiv:cond-mat/0403409), while its gaps are usually too narrow, and its spin splittings have had only one test against measurement (Sakano et al., arXiv:1205.3005)."}, "notes": ["The bands, and so the gap, were made self-consistent with spin–orbit coupling, with no atom moved.", "The crystal has an inversion, which with time reversal keeps every level twofold, so no band's spins are split.", "Coordinates of k are in the reciprocal axes of the conventional cell.", "The remaining notes are on the crystal's structure and ground state.", "The gap in r²SCAN+rVV10 is typically 20 to 30% too narrow, by our tests."], "caution": "The crystal's structure or ground state is in some doubt; see the notes after the results.", "values": {"r²SCAN_gap_without_the_coupling_eV": 1.34, "r²SCAN_gap_with_the_coupling_eV": 1.34, "valence_top_at": "near k = (0.06, 0.03, 0)", "conduction_bottom_at": "L", "valence_spin_splitting_meV": 0, "valence_spin_splitting_coefficient_α_eV_Å": 0, "conduction_spin_splitting_meV": 0, "conduction_spin_splitting_coefficient_α_eV_Å": 0}, "measured": ["Measured: band gap 1.96 eV.", "Measured: band gap 2.01 eV (CdI2-type layered hexagonal, single crystal, 300 K, optical absorption).", "Measured: band gap 1.96 eV (1T octahedral layered)."], "structure": {"cell": {"a": 3.63, "c": 5.879}, "sites": [["Hf", "1a", 0, 0, 0], ["S", "2d", "1/3", "2/3", 0.2446]], "relaxed_in": "r²SCAN+rVV10", "starting_structure": "a calculated one from the Materials Project"}, "ground_state": {"method": "r²SCAN+rVV10", "program": "dft", "energy_above_hull_meV_per_atom": 0, "magnetic_order": "none"}, "notes_on_the_results": {"notes": ["Without the coupling, neither edge is a threefold level that lies clear of the other bands, so no split-off energy is given.", "The remaining notes are on the crystal's structure and ground state.", "Only estimates put some other structures of this formula higher, so one may still be lower. They rest on stored DFT results in the DFT code's r²SCAN, shifted by a fit to the scale of the DFT code's r²SCAN+rVV10. Only the shift depends on structures that a learned potential relaxed."]}, "run_times": {"this_property": ["r²SCAN single point, 2 runs (3 atoms): 2 s (196 k-points) and 3 s (700 k-points) on 4 vCPUs (AMD EPYC).", "r²SCAN single point with band energies, 2 runs (3 atoms, 196 k-points): 2 s (bands at 61 k-points) and 3 s (bands at 119 k-points) on 4 vCPUs (AMD EPYC).", "r²SCAN+SOC single point with band energies (3 atoms, 196 k-points, with a search for the band edges): 49 s on 4 vCPUs (Intel Xeon).", "Together these used 3.9 vCPU-minutes."]}}